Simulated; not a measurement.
{"formula": "RuB", "space_group": "P-6m2", "property": "vacancy", "of": {"defect": "Ru vacancy", "charge": 0}, "method": {"name": "r²SCAN supercell, relaxed in a fixed cell", "program": "dft", "known_error": "In 25 pure metals the vacancy's energy was 0.3 eV from the measured one on average and up to 1.1 eV off; no alloy or metallic compound was checked, and of magnetic compounds only two oxides, whose O vacancies were 0.3 and 0.9 eV too high."}, "notes": ["It is in a supercell of 64 atoms that repeats every 9.5 Å.", "In the compound the chemical potential of Ru is at most its element's, and wherever it is lower, the vacancy costs less by as much."], "values": {"formation_energy_with_its_atom_put_in_its_element_eV": 3.86, "the_same_with_no_atom_moved_eV": 4.22, "element_as": "hcp Ru (space group P6_3/mmc)", "change_of_net_moment_muB": 0.0}, "structure": {"cell": {"a": 2.857, "c": 2.845}, "sites": [["Ru", "1a", 0, 0, 0], ["B", "1d", "1/3", "2/3", 0.5]], "relaxed_in": "r²SCAN", "starting_structure": "a calculated one from the Materials Cloud three-dimensional crystals database, as copied in the data set Massive Atomic Diversity"}, "ground_state": {"method": "r²SCAN", "program": "dft", "energy_above_hull_meV_per_atom": 0, "magnetic_order": "none"}, "notes_on_the_results": {"notes": ["Relaxing moves the nearest atoms: 6 B by 0.12 Å inwards on average.", "A learned potential (PET-OMat) gave DFT its first guess, and found no other low minimum by pushing the atoms around this vacancy."]}, "run_times": {"this_property": ["The learned potential PET-OMat, relaxations of a supercell with a vacancy (63 atoms, 1 defect position): 25 s on 16 vCPUs (Intel Xeon).", "r²SCAN relaxation in a fixed cell, 2 runs (3×3×3 k-mesh, 4 steps): 2.1 min (63 atoms) and 2.6 min (64 atoms) on 16 vCPUs (AMD EPYC).", "r²SCAN single point, 4 runs (63 atoms): from 23 s (3×3×3 k-mesh) to 4.6 min (6×6×6 k-mesh) on 16 vCPUs, summing to 10 min.", "r²SCAN single point, 2 runs (2 atoms): 2 s (864 k-points) and 9 s (6,912 k-points) on 4 vCPUs (AMD EPYC).", "Together these used 4.2 vCPU-hours.", "Its runs, timed or not, include those on the perfect crystal, but not any shared ones behind its element's energy."]}}